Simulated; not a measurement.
{"formula": "MgS", "space_group": "F-43m", "property": "point defect", "of": {"defect": "interstitial Li"}, "method": {"name": "r²SCAN supercell at one k-point, searched from several starting structures in PBEsol, corrected for its size, and set against HSE06's band edges", "program": "VASP 6.6.1, with our DFT code for the band edges and the permittivity, and pydefect 0.10.1 for the correction", "known_error": "This sort of defect wasn't checked systematically, but donors' levels deeper than 0.1 eV were 0.4 eV from measured ones on average, and anion vacancies' 0.6 eV; formation energies were 0.5 eV off for Schottky and Frenkel pairs, nearly all in halides, and a like calculation of neutral oxygen vacancies was 0.8 eV off."}, "notes": ["Charges from +1 to −1 were calculated, in a supercell of 54 atoms whose images lie 12.0 Å apart. There, at one mean-value k-point, away from Γ, VASP relaxed eight defect structures with PBEsol, and then, with r²SCAN, the best at each charge that the defect held. A relaxation stops, often at its first step in the second functional, once it is predicted to gain under 4 meV more in the first or 8 meV in the second, and that gain is counted. One that runs out of steps may have up to 50 meV left. The size correction (after Kumagai and Oba) uses a static permittivity of 6.2.", "Aligned by the mean electrostatic potential, HSE06's valence-band top lies 0.44 eV below r²SCAN's, and its conduction-band bottom 0.04 eV below r²SCAN's, whose gap is 4.13 eV with the supercell's settings. Unless it is said below, a deep level stays put while those edges move, so its depth changes by that edge's shift.", "Only its likeliest places were calculated, so a lower one may have been missed. Only the nearest neighbours are listed, so longer bonds may be left out. HSE06 often makes so wide a gap too narrow, by a few tenths of an eV or, in the widest, by over 2 eV, so levels may lie further from one edge or both than is given, and one just inside the true gap may be missed. The edges' error also passes into the formation energies of charged states, and of those with a shallow or localised carrier.", "The remaining notes are on the crystal's structure and ground state.", "The gap in r²SCAN is typically 20 to 30% too narrow, by our tests."], "structure": {"cell": {"a": 5.663}, "sites": [["Mg", "4a", 0, 0, 0], ["S", "4c", 0.25, 0.25, 0.25]], "relaxed_in": "r²SCAN", "starting_structure": "a calculated one from the Open Quantum Materials Database"}, "values": {"host_band_gap_eV": 4.53, "stable_charges": [1, 0], "transition_levels": [{"charges": "+1/0", "above_valence_band_eV": 4.43, "below_conduction_band_eV": 0.1, "kind": "shallow donor"}], "formation_energy_with_fermi_level_at_valence_band_top_eV": {"+1": -2.81, "0": 1.62}, "formation_energy_with_fermi_level_in_mid_gap_eV": -0.54, "growth_for_these_energies": {"favours_the_defect": "most", "chemical_potentials_from_elements_at_0_K_eV": {"Li": -0.62}, "in_equilibrium_with": ["elemental Mg", "solid Li₂S from the Materials Project"]}}, "ground_state": {"method": "r²SCAN", "program": "our DFT code", "energy_above_hull_meV_per_atom": 31, "magnetic_order": "none"}, "notes_on_the_results": {"notes": ["The level (+1/0) is shallow: no deeper state of its electron was found by a search that began in PBEsol, and a hydrogen-like model with a calculated band mass of 0.28 free-electron masses binds it by roughly 0.098 eV.", "At a charge of +1, it has 4 S at 2.39 Å.", "From its element at 0 K, whatever else that would form, it costs 0.62 eV less.", "With the Fermi level less than 2.81 eV above the valence-band top its energy is below zero, so it would form until it had pushed the Fermi level back.", "The remaining notes are on the crystal's structure and ground state.", "The crystal lies 31 meV per atom above another structure of this formula, a measured one (COD 9008672) in space group Fm-3m."]}, "run_times": {"this_property": ["Our DFT code, r²SCAN single point (2 atoms, 6×6×6 k-mesh): 3 s on 4 vCPUs (Intel Xeon Platinum 8488C).", "Our DFT code, HSE06 single point with band energies (2 atoms, 5×5×5 k-mesh, bands at 2 k-points): 6 s on 16 vCPUs (AMD EPYC).", "Our DFT code, r²SCAN single point with band energies (2 atoms, 7×7×7 k-mesh, bands at 4 k-points): 3 s on 4 vCPUs (AMD EPYC 9R45).", "Our DFT code, r²SCAN DFPT Γ-point phonons, permittivity and Born charges with their ground state (2 atoms, 6×6×6 k-mesh, further k-points of its own for the field's response): 6 s on 4 vCPUs (Intel Xeon 6975P-C).", "pydefect, finite-size charge corrections, 8 runs: 2 s each on 4 vCPUs (AMD EPYC), summing to 16 s.", "Its runs, timed or not, include those on the perfect crystal, and any on an element, but not those behind its hull of competing phases."]}}